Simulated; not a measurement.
{"formula": "Gd5Au2Sb", "space_group": "I4/mcm", "property": "Mössbauer parameters", "of": {"nucleus": "197Au"}, "method": {"name": "r²SCAN", "program": "dft", "known_error": "Those of linear gold(I) were 11 to 38% too small, and those of square-planar gold(III) up to 1.9 mm/s off, most of all where the measured one is near zero. These runs use the DFT code's usual PAW data, as the ground state did."}, "notes": ["The hyperfine field rests on the calculated magnetic order, leaves out its orbital and dipolar parts, which can be as large, and isn't given as a value. It has hardly been tested at this nucleus, and may be several times off.", "Spin–orbit coupling is left out, which can move the gradients at and beside Gd, Au and Sb. In our tests it moved some heavy elements' by next to nothing, and Bi's in Bi₂Se₃ by over half.", "The gradients are those of the magnetic state, whose order, uneven filling of the orbitals or slight distortion can give a site a gradient or an asymmetry that the structure's symmetry forbids.", "The line was fitted to shifts from −1.47 to +2.45 mm/s, so one outside that range may be further off.", "The remaining notes are on the crystal's structure and ground state.", "r²SCAN can choose the wrong magnetic order in a metal."], "structure": {"cell": {"a": 7.901, "c": 13.987}, "sites": [["Gd", "4c", 0, 0, 0], ["Gd", "16l", 0.1624, 0.6624, 0.1447], ["Au", "8h", 0.3691, 0.8691, 0], ["Sb", "4a", 0, 0, 0.25]], "relaxed_in": "r²SCAN", "starting_structure": "a calculated one from the Open Quantum Materials Database"}, "values": {"sites": {"Au": {"isomer_shift_mm_per_s": null, "quadrupole_splitting_mm_per_s": -1.01, "Vzz_1e21_V_per_m2": -9.01, "asymmetry": 0.61, "Vzz_axis": "at right angles to c (towards a neighbouring Au)", "contact_hyperfine_field_T": null}}}, "ground_state": {"method": "r²SCAN", "program": "dft", "energy_above_hull_meV_per_atom": 12, "magnetic_order": "ferromagnetic"}, "notes_on_the_results": {"notes": ["The parameters are for atoms at rest. Velocities are for the γ ray of 77.3 keV. The splitting has the sign of eQVzz, for the ground level's tabulated quadrupole moment Q of +547 mb (Stone, IAEA, INDC(NDS)-0833, 2021).", "At Au the isomer shift comes out as +6.65 mm/s.", "At Au the calculation gives a contact hyperfine field of −128.2 T, counted as positive along the crystal's net spin moment.", "By Löwdin's projections in the DFT code, Au's d orbitals hold 9.53 electrons, and dxy + dx²−y² − (dxz + dyz)/2 − dz² is 0.00, with z along the axis of Vzz. These counts move charge from anions to cations, so they compare only between sites with like neighbours, and to about 0.03 electron. A positive imbalance makes Vzz more positive, but uneven p orbitals, which aren't counted, often outweigh it.", "The isomer shift is against a source in Pt, from the density at the nucleus by a straight line that is fitted to the measured shifts of 12 sites. It misses those by nearly a fifth of their range, so the shift isn't given as a value."]}, "run_times": {"this_property": ["r²SCAN single point with electric field gradients (16 atoms, 432 k-points, spin-polarised): 3.1 min on 16 vCPUs (Intel Xeon).", "r²SCAN single point with electric field gradients on a coarser k-mesh as a check (16 atoms, 200 k-points, spin-polarised): 6.0 min on 4 vCPUs (Intel Xeon).", "r²SCAN single point (16 atoms, 200 k-points, spin-polarised): 2.0 min on 16 vCPUs (AMD EPYC).", "Together these used 1.7 vCPU-hours."]}}